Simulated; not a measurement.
{"formula": "Ca3ZnO4", "space_group": "Cmmm", "property": "spin–orbit splittings at the band edges", "method": {"name": "r²SCAN with spin–orbit coupling", "program": "dft", "known_error": "In our tests on 11 semiconductors with no atom heavier than tellurium, r²SCAN's split-off energies were typically 5% under the measured ones (in Carrier and Wei, arXiv:cond-mat/0403409), while its gaps are usually too narrow, and its spin splittings have had only one test against measurement (Sakano et al., arXiv:1205.3005)."}, "notes": ["The bands, and so the gap, were made self-consistent with spin–orbit coupling, with no atom moved.", "The crystal has an inversion, which with time reversal keeps every level twofold, so no band's spins are split.", "Coordinates of k are in the reciprocal axes of the conventional cell.", "The remaining notes are on the crystal's structure and ground state.", "The gap in r²SCAN is typically 20 to 30% too narrow, by our tests."], "structure": {"cell": {"a": 6.558, "b": 9.385, "c": 3.303}, "sites": [["Ca", "2a", 0, 0, 0], ["Ca", "4f", 0.25, 0.25, 0.5], ["Zn", "2b", 0.5, 0, 0], ["O", "4h", 0.2649, 0, 0.5], ["O", "4i", 0, 0.2513, 0]], "relaxed_in": "r²SCAN", "starting_structure": "a calculated one from the Alexandria database"}, "values": {"r²SCAN_gap_without_the_coupling_eV": 3.68, "r²SCAN_gap_with_the_coupling_eV": 3.68, "valence_top_at": "near k = (0.5, 0, 0)", "conduction_bottom_at": "Γ", "valence_spin_splitting_meV": 0, "valence_spin_splitting_coefficient_α_eV_Å": 0, "conduction_spin_splitting_meV": 0, "conduction_spin_splitting_coefficient_α_eV_Å": 0}, "ground_state": {"method": "r²SCAN", "program": "dft", "energy_above_hull_meV_per_atom": 87, "magnetic_order": "none"}, "notes_on_the_results": {"notes": ["Without the coupling, neither edge is a threefold level that lies clear of the other bands, so no split-off energy is given."]}, "run_times": {"this_property": ["r²SCAN+SOC single point with band energies (8 atoms, 96 k-points, with a search for the band edges over many further k-points): 8 s on 16 vCPUs (AMD EPYC)."]}}